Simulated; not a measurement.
{"formula": "Sr3Al2As4", "space_group": "C2/c", "property": "dielectric response", "method": {"name": "r²SCAN perturbation theory for the field, and r²SCAN+rVV10 finite displacements for the vibrations, at 0 K", "program": "dft", "known_error": "In our tests against measurements, in r²SCAN, electronic permittivities of main-group and closed-shell compounds were typically 4% too high (65 crystals), and static ones under 20 were 4% off (85, mostly measured at room temperature)."}, "notes": ["In our tests on crystals that have gaps under 1.5 eV and no Pb or Bi, the electronic permittivity was up to 40% off.", "The indices and the reflectance, at normal incidence, hold well below the gap and above the vibrations, and the polarisability is by Clausius and Mossotti's relation. A single permittivity is a mean over directions, and the single index and the reflectance follow from the mean electronic permittivity. The principal indices are listed lowest first, and the birefringence is their spread.", "Tensors have x along a and y in the plane of a and b, and a Born tensor is that of the atom at its site's listed position, with a row for each direction of the field. An element's sites are numbered in the structure's order.", "The listed frequencies are harmonic, at Γ and transverse, with each degenerate set given once. Stability away from Γ wasn't calculated.", "The remaining notes are on the crystal's structure and ground state.", "The gap in r²SCAN+rVV10 is typically 20 to 30% too narrow, by our tests."], "caution": "Some of these results are doubtful; see the notes after them.", "values": {"static_permittivity": 15.1, "electronic_permittivity": 8.02, "ionic_permittivity": 7.09, "refractive_index": 2.83, "principal_refractive_indices": [2.755, 2.839, 2.897], "birefringence": 0.142, "reflectance_below_the_gap": 0.228, "electronic_polarisability_Å3_per_formula_unit": 40.1, "static_permittivity_tensor": [[13.8, 0, 0.8], [0, 14.5, 0], [0.8, 0, 17.0]], "electronic_permittivity_tensor": [[7.67, 0, 0.18], [0, 8.39, 0], [0.18, 0, 7.98]], "born_charges_e": [{"site": "Sr1", "mean": 2.33, "tensor": [[3.07, 0, -0.12], [0, 1.74, 0], [0.37, 0, 2.19]]}, {"site": "Sr2", "mean": 2.5, "tensor": [[2.44, 0.29, -0.01], [0.32, 2.84, -0.12], [-0.1, -0.2, 2.23]]}, {"site": "Al", "mean": 2.16, "tensor": [[1.75, 0.14, 0.23], [0.49, 2.63, 0.42], [0.17, -0.15, 2.11]]}, {"site": "As1", "mean": -2.96, "tensor": [[-3.26, 0.14, 0.11], [0, -3.21, -0.25], [0.07, -0.2, -2.41]]}, {"site": "As2", "mean": -2.87, "tensor": [[-2.47, 0.07, -0.26], [-0.05, -3.12, -0.25], [-0.33, -0.28, -3.02]]}], "infrared_active_frequencies_cm-1": [69, 70, 85, 87, 102, 104, 108, 112, 127, 130, 141, 143, 150, 158, 168, 170, 190, 192, 302, 306, 309, 313, 328, 336], "permittivity_that_each_adds": [0.03, 1.51, 0.15, 0.0, 0.02, 0.03, 0.23, 0.87, 0.49, 0.36, 0.42, 0.38, 0.09, 0.33, 0.15, 0.55, 0.07, 0.11, 0.5, 0.27, 0.07, 0.09, 0.32, 0.03], "other_optical_frequencies_cm-1": [58, 74, 76, 87, 91, 96, 99, 108, 114, 119, 120, 123, 138, 139, 153, 159, 167, 176, 182, 188, 204, 264, 269, 308, 321, 344, 350], "highest_polar_longitudinal_frequency_cm-1": 351}, "structure": {"cell": {"a": 13.5, "b": 10.442, "c": 6.806, "beta": 90.48}, "sites": [["Sr", "4e", 0, 0.0982, 0.25], ["Sr", "8f", 0.1221, 0.3704, 0.5381], ["Al", "8f", 0.205, 0.1234, 0.9189], ["As", "8f", 0.116, 0.3245, 0.0245], ["As", "8f", 0.159, 0.0822, 0.5741]], "relaxed_in": "r²SCAN+rVV10", "starting_structure": "a calculated one from the Materials Project"}, "ground_state": {"method": "r²SCAN+rVV10", "program": "dft", "energy_above_hull_meV_per_atom": 0, "magnetic_order": "none"}, "notes_on_the_results": {"notes": ["The least direct gap is only 1.48 eV in r²SCAN, whose gaps are usually too narrow, so the electronic permittivity and the figures that follow from it may be too large. In our tests r²SCAN's ε∞ was 7% above measurement in GaAs, but 29% in Cu₂O, whose band edge has d states.", "Of the 7.09 that the ions add to the mean permittivity, 1.51 comes from the vibration at 70 cm⁻¹ (kinetic energy 71% Sr and 25% As) and 0.87 from that at 112 cm⁻¹ (60% As and 39% Sr). The polar vibrations' mean frequency, weighted by what each adds and taken over inverse squares, is 111 cm⁻¹.", "The lowest optical vibration's kinetic energy is 90% Sr, and the highest one's 89% Al.", "The structure's symmetry forbids piezoelectricity."]}, "run_times": {"this_property": ["r²SCAN+rVV10 finite-difference Γ-point phonons with their ground state (18 atoms, 50 k-points): 5.1 min on 16 vCPUs (AMD EPYC).", "r²SCAN DFPT permittivity and Born charges with their ground state (18 atoms, 50 k-points, further k-points of its own for the field's response): 3.0 min on 16 vCPUs (AMD EPYC).", "Together these used 2.1 vCPU-hours."]}}